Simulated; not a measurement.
{"formula": "CdSb", "space_group": "Pbca", "property": "relaxed structure and ground state", "method": {"name": "revPBE", "program": "dft", "in_general": "The crystal is relaxed with density functional theory in a plane-wave PAW code, using revPBE, a GGA functional, with spin. DFT starts from a learned potential's guess (PET-MAD or PET-OMat) where that lies near the starting structure, and from the starting structure too where the guess goes far. A few collinear magnetic orders are tried wherever a moment survives, and the relaxation keeps the starting symmetry unless such an order lowers it. All this is at 0 K, for perfectly ordered crystals, without zero-point energy, spin–orbit coupling, a Hubbard U or long-range dispersion forces."}, "structure": {"cell": {"a": 6.671, "b": 8.496, "c": 8.815}, "sites": [["Cd", "8c", 0.0478, 0.1225, 0.1338], ["Sb", "8c", 0.1381, 0.5725, 0.8971]], "relaxed_in": "revPBE", "starting_structure": "a measured one from the Crystallography Open Database", "before_relaxation": {"space_group": "Pbca", "cell": {"a": 6.471, "b": 8.253, "c": 8.526}, "sites": [["Cd", "8c", 0.044, 0.119, 0.128], ["Sb", "8c", 0.136, 0.572, 0.892]]}}, "values": {"volume_Å3_per_atom": 31.22, "density_g_per_cm3": 6.23, "formation_energy_eV_per_atom": -0.064, "band_gap_eV": 0.0, "magnetic_order": "none"}, "measured": ["Measured at an unlisted temperature: a = 6.471 Å, b = 8.253 Å and c = 8.526 Å (Wyckoff, Crystal Structures, volume 1, 1963; COD 9008881). The relaxed volume is 9.7% larger. In the measured cell, the relaxed fractional coordinates put every atom within 0.07 Å of its measured place. One Cd atom's nearest Cd in the measured crystal lies at 2.99 Å, and in the relaxed one those two lie 3.21 Å apart. Either the calculation or the measurement may be at fault, since published coordinates are often much less sure than the cell."], "notes_on_the_results": {"notes": ["Relaxed CdSb: space group Pbca, 16 atoms in the primitive cell, 31.22 Å³ per atom, 6.23 g/cm³", "Neighbours: Cd has 4 Sb at 2.89 to 3.21 Å and 1 Cd at 3.21 Å. Sb has 1 Sb at 2.86 Å and 4 Cd at 2.89 to 3.21 Å.", "Formation energy: −0.064 eV per atom, from hcp Cd (space group P6_3/mmc) and rhombohedral Sb (space group R-3m).", "Magnetism: no moments survive from a start with parallel spins.", "Band gap (revPBE): none, or under 0.05 eV, as the valence and conduction bands touch or nearly do. They are at most 0.03 eV apart, and the search goes no further. The density of states at the Fermi level, averaged over about 0.1 eV, is under 0.02 per eV per atom."]}, "run_times": {"this_calculation": ["revPBE single point, 5 runs (16 atoms): from 16 s (24 k-points, spin-polarised, light settings) to 92 s (24 k-points, spin-polarised) on 4 vCPUs (Intel Xeon), summing to 2.9 min.", "revPBE relaxation (16 atoms, 54 k-points, 7 steps): 34 s on 16 vCPUs (Intel Xeon).", "revPBE single point with band energies, 2 runs (16 atoms, 54 k-points): 13 s (bands at 39 k-points) and 22 s (bands at 85 k-points) on 16 vCPUs (Intel Xeon).", "revPBE single point with band energies (16 atoms, 54 k-points, bands at 22 k-points): 46 s on 4 vCPUs (Intel Xeon).", "Together these used 33 vCPU-minutes."]}}